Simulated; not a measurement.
{"formula": "CeS2", "space_group": "Pnma", "property": "lattice thermal conductivity", "of": {"temperature_K": 300}, "method": {"name": "the phonons' Boltzmann equation with three-phonon, four-phonon and isotope scattering but none by electrons or spins, and wave-like tunnelling between branches, on forces from r²SCAN", "program": "The DFT code, phono3py 4.13 and FourPhonon 1.3, with our own scripts for the force constants", "known_error": "In our test of r²SCAN near 300 K on 44 crystals that are bonded in three dimensions, it lay typically 13% above single crystals' measured values and 50% above polycrystals', and one in ten was off by a factor of 2. None of those was a metal or a magnet, or held hydrogen."}, "notes": ["The conductivity is a mean over directions, for the perfect lattice as it is at 0 K, whether or not that survives to this temperature.", "The force constants were fitted to the forces in 58 randomly displaced supercells, without the long-range forces of Born charges, which need a gap.", "The forces are those of the ferromagnetic state that was calculated, at 0 K. Heat that the spins carry is left out, and so is their scattering of phonons. That scattering would lower the lattice's part, above all where the spins are disordered.", "In r²SCAN the crystal has no gap, or one of under 0.1 eV. Heat that electrons carry, which is most of a good metal's, is left out, and so is their scattering of phonons. In our test, InAs, InSb and black phosphorus, whose calculated gaps are under 0.1 eV, came within 13% of their measured conductivities. Cu, TiC and θ-TaN came within 15% of the lattice's part in published calculations that have that scattering, but W was 4 times as high. Al was about 2 to 3.5 times as high as published even without it. TiN, HfN, TaC and NbC, which were checked for their high values, were 4 to 9 times as high as published lattice parts.", "The strongest bonds set the cubic forces' share, which says little of a loosely held atom.", "The carriers' medians are weighted by the heat that each mode carries, and that of the free path needn't be the product of the other two. These medians follow whichever modes still carry the heat, so more scattering can raise them.", "Branches are counted from the lowest at each wavevector.", "The phonons' mesh has 273 wavevectors, and a listed mode's share of the heat is that of all its equivalent wavevectors together. The modes nearest Γ also stand for the longer waves that the mesh misses, so their shares, and those of the lowest frequencies, depend on the mesh.", "Tunnelling between branches is in the conductivity, and is left out of the shares of the heat and of the medians.", "An element's sites are numbered in the order in which the structure lists them.", "The heat capacity and the diffusivity too are the vibrations' alone.", "The supercells' electrons are smeared by 0.2 eV, which weakens any anomaly that comes from the Fermi surface.", "Wavevectors q are in the reciprocal axes of the conventional cell.", "The remaining notes are on the crystal's structure and ground state.", "r²SCAN leaves the 4f electron of trivalent Ce at the Fermi level, which can make an insulator a metal. A partly filled 4f shell has several states in r²SCAN, and a calculation can end in one that is up to 0.1 eV per atom above the lowest.", "r²SCAN can give a metal moments that are too large, or that the real one lacks, and can choose the wrong order."], "caution": "Some of these results are doubtful; see the notes after them.", "values": {"conductivity_W_per_m_K": 2.7, "conductivity_by_axis_W_per_m_K": {"a": 3.0, "b": 2.2, "c": 3.0}, "isotopically_pure_conductivity_W_per_m_K": 2.8, "conductivity_in_100_nm_grains_W_per_m_K": 2.0, "conductivity_by_axis_within_one_100_nm_grain_W_per_m_K": {"a": 2.2, "b": 1.5, "c": 2.4}, "frequency_below_which_heat_is_carried_in_100_nm_grains_cm-1": {"50%": 63, "90%": 135}, "percent_of_heat_by_the_lowest_three_branches_in_100_nm_grains": 40, "lattice_thermal_diffusivity_mm2_per_s": 1.6, "isochoric_heat_capacity_MJ_per_m3_K": 1.7, "heat_carriers": {"median_free_path_nm": 23, "median_speed_km_per_s": 2.5, "median_lifetime_ps": 8.9, "percent_of_heat_capacity_that_carries_half_the_heat": 1.2}, "frequency_below_which_heat_is_carried_cm-1": {"50%": 51, "90%": 125}, "percent_of_heat_by_frequency_cm-1": {"0 to 40": 33, "40 to 60": 24, "60 to 80": 16, "80 to 100": 9, "100 to 120": 6, "120 to 140": 5, "140 to 160": 2, "over 160": 5}, "percent_of_heat_by_branch": {"1": 16, "2": 19, "3": 13, "4": 6, "5": 12, "6": 3, "7 to 72": 31}, "modes_that_carry_the_most_heat": [{"branch": 3, "at": "q = (1/7, 0, 0)", "equivalent_wavevectors": 2, "frequency_cm-1": 29, "speed_km_per_s": 4.8, "lifetime_ps": 41, "percent_of_heat": 3.5}, {"branch": 5, "at": "q = (0, 1/3, 0)", "equivalent_wavevectors": 2, "frequency_cm-1": 36, "speed_km_per_s": 4.5, "lifetime_ps": 30, "percent_of_heat": 2.9}, {"branch": 3, "at": "q = (0, 0, 1/13)", "equivalent_wavevectors": 2, "frequency_cm-1": 29, "speed_km_per_s": 4.6, "lifetime_ps": 34, "percent_of_heat": 2.9}, {"branch": 5, "at": "q = (0, 1/3, 1/13)", "equivalent_wavevectors": 4, "frequency_cm-1": 44, "speed_km_per_s": 4.6, "lifetime_ps": 15, "percent_of_heat": 2.3}, {"branch": 2, "at": "q = (1/7, 0, 1/13)", "equivalent_wavevectors": 4, "frequency_cm-1": 23, "speed_km_per_s": 2.7, "lifetime_ps": 45, "percent_of_heat": 2.2}, {"branch": 1, "at": "q = (1/7, 1/3, 1/13)", "equivalent_wavevectors": 8, "frequency_cm-1": 29, "speed_km_per_s": 2.6, "lifetime_ps": 26, "percent_of_heat": 2.2}, {"branch": 5, "at": "q = (1/7, 1/3, 0)", "equivalent_wavevectors": 4, "frequency_cm-1": 44, "speed_km_per_s": 4.2, "lifetime_ps": 16, "percent_of_heat": 2.1}, {"branch": 2, "at": "q = (1/7, 1/3, 0)", "equivalent_wavevectors": 4, "frequency_cm-1": 28, "speed_km_per_s": 3.0, "lifetime_ps": 31, "percent_of_heat": 2.0}], "heat_capacity_weighted_anharmonic_linewidth_percent_of_frequency": 1.8, "cubic_forces_at_classical_thermal_displacements_percent_of_harmonic": 17, "four_phonon_percent_of_heat_carrying_phonons_scattering": 5, "tunnelling_percent_of_conductivity": 7}, "structure": {"cell": {"a": 8.08, "b": 16.289, "c": 4.105}, "sites": [["Ce", "8d", 0.1292, 0.1115, 0.2198], ["S", "4c", 0.1018, 0.25, 0.6612], ["S", "4c", 0.3936, 0.25, 0.1458], ["S", "8d", 0.1252, 0.5671, 0.241]], "relaxed_in": "r²SCAN", "starting_structure": "a measured one from the Crystallography Open Database"}, "ground_state": {"method": "r²SCAN", "program": "dft", "energy_above_hull_meV_per_atom": 7, "magnetic_order": "ferromagnetic", "kind_of_order_is_decided_in_this_method": false}, "notes_on_the_results": {"notes": ["The conductivity would be 5% higher without four-phonon scattering, and unchanged in the relaxation-time approximation.", "Our own correction for the longest sound waves, which phono3py's mesh samples poorly, gives 12% of the conductivity.", "The grains' walls are taken to scatter every phonon. The conductivity in grains includes 0.19 W/(m K) of tunnelling, which was calculated again with the walls' scattering added to the modes' widths. The values by axis within one grain include tunnelling.", "Tunnelling isn't calculated again for the mean values without four-phonon scattering and with one isotope of each element, but is held at 0.19 W/(m K).", "By the fitted force constants, the lowest optical mode at Γ is 43 cm⁻¹, moving the atoms mostly along c, with 84% of its kinetic energy on Ce and 16% on S (15% on S3); and the lowest mode of the waves that double the cell, at q = (0, 1/2, 0), is 25 cm⁻¹, moving the atoms mostly along c, with 72% of its kinetic energy on Ce and 28% on S (15% on S3). Under 40 cm⁻¹ the fit can be off by tens of cm⁻¹, and can hide a weak instability. A mode can be low because its atoms are heavy, so these shares needn't show which atom is held most loosely.", "The fitted force constants give no imaginary phonon.", "Its stability wasn't tested further by a spectrum from frozen waves.", "The remaining notes are on the crystal's structure and ground state.", "The crystal's relaxation moved far from the starting structure.", "The magnetic order is undecided, since the lowest states are too close to rank with confidence.", "The ground state's bands, in r²SCAN, touch or overlap only slightly, and that functional can close a real gap."]}, "run_times": {"this_property": ["Drawing of randomly displaced supercells: 2 s on 4 vCPUs (AMD EPYC).", "r²SCAN single point, 61 runs (spin-polarised): from 4.2 min (72 atoms, 12 k-points) to 27 min (120 atoms, 12 k-points) on 16 vCPUs (AMD EPYC), summing to 14 h.", "r²SCAN single point (120 atoms, 18 k-points, spin-polarised): 16 min on 32 vCPUs (AMD EPYC).", "phono3py and FourPhonon, phonon Boltzmann transport with three-phonon scattering and randomly sampled four-phonon processes, after a fit of force constants to given forces (24 atoms, 273 three-phonon q-points): 6.5 min on 16 vCPUs (AMD EPYC).", "Together these used 233 vCPU-hours."]}}